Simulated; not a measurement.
{"formula": "Rb2NaYCl6", "space_group": "P2_1/c", "property": "orbital make-up of the electronic states", "method": {"name": "r²SCAN+rVV10, with Löwdin's projections of the states", "program": "our DFT code", "known_error": "In our tests on 61 crystals, our DFT code and VASP agreed within 0.05 eV on a centre and 1 point on a share nine times in ten, but another choice of orbitals often changes a share by 10 to 60% of itself, and typically moves a centre by 0.1 eV, or by 0.3 for an early metal's d and 0.7 for a metal's p."}, "notes": ["Our DFT code projects the states on free atoms' orbitals, made orthogonal by Löwdin's method, and our own script averages over energy, so counts and shares are approximate.", "A shell's centre is the mean energy of the middle 80% of its filled states, over all its element's atoms, and its marks are the means around their 10% and 90% points. Its count includes its share of the bonds, so a formally empty shell has one too.", "Energies are from the valence-band top, and states are counted down to −17 eV. A shell may have gaps between its marks, so its centre is a mean and needn't be a level. Weight in a distant band can pull a mark far out, and the centre too.", "The shares of the highest filled and the lowest empty state are means over any states that are degenerate with them. Those within 0.3 eV can differ, since a flatter band nearby can outweigh that state.", "The rest of the states lies in shells that aren't named, such as most elements' outer s, or in no orbital, as between the atoms. Most metals' empty p shells aren't projected on, so their neighbours' counts and shares take in part of that weight.", "The d shell of Y is wide enough to take in part of the neighbours' states, so its weight in the filled states can be too high.", "These states are calculated without spin–orbit coupling, which would split Rb 4p.", "The remaining notes are on the crystal's structure and ground state.", "The gap of a halide in r²SCAN+rVV10 is typically 25 to 35% too narrow, by our tests."], "caution": "The crystal's structure or ground state is in some doubt; see the notes after the results.", "structure": {"cell": {"a": 7.32, "b": 7.499, "c": 12.782, "beta": 124.66}, "sites": [["Rb", "4e", 0.2359, 0.0519, 0.7497], ["Na", "2a", 0, 0, 0], ["Y", "2d", 0.5, 0, 0.5], ["Cl", "4e", 0.1751, 0.2003, 0.4654], ["Cl", "4e", 0.2685, 0.7115, 0.467], ["Cl", "4e", 0.3209, 0.009, 0.2546]], "relaxed_in": "r²SCAN+rVV10", "starting_structure": "a calculated one from the Alexandria database"}, "values": {"filled_shells": {"Rb 4p": {"electrons_per_atom": 6.0, "centre_eV": -8.18, "lower_mark_eV": -8.2, "upper_mark_eV": -8.1}, "Y 4d": {"electrons_per_atom": 1.6, "centre_eV": null, "lower_mark_eV": null, "upper_mark_eV": -1.0}, "Cl 3p": {"electrons_per_atom": 5.6, "centre_eV": -0.88, "lower_mark_eV": -1.8, "upper_mark_eV": -0.2}}, "shares_within_0.3_eV_of_the_valence_band_top_percent": {"Cl 3p": 99, "the rest": 1}, "shares_within_0.3_eV_of_the_conduction_band_bottom_percent": {"Y 4d": 81, "Cl 3p": 10, "the rest": 9}, "shares_of_the_highest_filled_state_percent": {"Cl 3p": 99, "the rest": 1}, "shares_of_the_lowest_empty_state_percent": {"Y 4d": 78, "Cl 3p": 9, "the rest": 13}}, "ground_state": {"method": "r²SCAN+rVV10", "program": "our DFT code", "energy_above_hull_meV_per_atom": 0, "magnetic_order": "none"}, "notes_on_the_results": {"notes": ["Part of Y 4d lies far down, among the s bands, which pull its lower mark down to −13.1 eV, and can pull its centre too, which comes out at −3.04 eV, so neither is given as a value.", "The highest energy at which Rb 4p holds most of the states is −8.13 eV, and the next band begins 5.60 eV above that.", "The remaining notes are on the crystal's structure and ground state.", "Learned potentials relaxed some other structures of this formula and put them higher, and DFT didn't calculate them, so one may still be lower."]}, "run_times": {"this_property": ["Our DFT code, r²SCAN+rVV10 single point with density of states (20 atoms, 48 k-points, 384-point k-mesh for the density of states): 1.8 min on 16 vCPUs (Intel Xeon)."]}}